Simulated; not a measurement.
{"material": "amorphous Al₅₃Si₂₉B₁₈ oxide", "nominal_atomic_percent": {"Al": 20.04, "B": 6.81, "O": 62.19, "Si": 10.96}, "how_its_cells_were_made": "The learned potential PET-MAD-S 1.6 cooled 6 melts of about 100 atoms (starting temperature 3900 to 4400 K) at 110 to 120 K/ps, with its pressure corrected to DFT's, to 45% of their starting temperature, and then to 300 K in a few ps. VASP, in r²SCAN+rVV10 without spin, then relaxed each glass's atoms and volume at 0 K. Springs kept the hot anions from pairing. So fast a quench leaves more disorder than a real glass has, and the composition may really crystallise or unmix.", "cells": 6, "density": {"method": "The volume that VASP's r²SCAN+rVV10 gave after the learned potential's quench.", "known_error": "It was 4% from the measured density (root mean square) in 45 oxide glasses and dense films.", "g_per_cm3": 2.59}, "thermal_conductivity": {"method": "Calculated by the harmonic theory of Allen and Feldman, in r²SCAN+rVV10 without spin, by our plane-wave PAW DFT code. That relaxed each cell's atoms again at its volume, to 0.003 eV/Å, and found its force constants by perturbation theory, at 500 eV and Γ. They were interpolated to 4×4×4 wavevectors, with the long-ranged forces of the Born charges. A mode's diffusivity sums its couplings to the others by the heat flux, and we gave that sum's delta function a Gaussian's standard deviation of 1.5 to 1.7 meV, which is four spacings of the lower half of the modes. The modes have Bose–Einstein statistics, and the structure is frozen at every temperature. Anharmonicity, the long free paths of sound waves, any electrons' heat and a film's interfaces are left out.", "known_error": "It usually reads low, and it failed its check on films. For about 55 bulk oxide glasses at room temperature, it gave a median 0.8 of the measured value, and 0.65 to 1.1 for eight in ten. About a quarter of those were measured as diffusivities, which we multiplied by our own heat capacities. For 19 oxide and nitride films the median was 0.8 too, but that range was 0.5 to 1.6, and it predicted the changes between one laboratory's films no better than assuming none. In–Zn and In–Ga–Zn oxides read 0.45 to 0.75, and no oxide of Hf or Zr could be checked. Other temperatures are nearly unchecked, and the cold values can be much lower still, as Si₃N₄'s was at 100 K.", "numerical_tests": "In tests on three to fourteen oxide cells each, other k-points, a higher cutoff or HSE06 moved the value at 300 K by under 2%. Twice the atoms moved Al₂O₃'s by 2%, and SiO₂'s by −1 ± 8%. VASP's force constants, with our own sum, agreed within 3% in two cells.", "cautions": ["Some of these results are doubtful; see the notes after them."], "at_300_k_w_per_m_k": 0.98, "its_standard_error_over_the_cells": 0.03, "by_cell_at_300_k_w_per_m_k": {"1": 0.935, "2": 1.0, "3": 1.11, "4": 0.897, "5": 1.03, "6": 0.903}, "thermal_diffusivity_at_300_k_mm2_per_s": 0.483, "by_temperature_w_per_m_k": {"100 K": 0.439, "150 K": 0.641, "200 K": 0.789, "250 K": 0.898, "300 K": 0.98, "400 K": 1.09, "500 K": 1.15, "600 K": 1.19}, "notes_on_the_results": {"cautions": ["In cell 3, some interpolated modes away from Γ are imaginary, and are left out."]}}, "minimum_thermal_conductivity": {"method": "Cahill and Pohl's formula, for comparison, with the speeds of sound from Voigt's averages of VASP's r²SCAN+rVV10 elastic constants. For those a learned potential proposed how the ions follow a strain.", "known_error": "For about 75 oxides and nitrides, the value at 300 K was a median 1.0 times the measured one, and 0.7 to 1.6 for eight in ten. Such cells' Young's moduli average about a fifth under the measured ones, so the speeds are probably a tenth low.", "longitudinal_and_transverse_speeds_km_per_s": [6.43, 3.72], "at_300_k_w_per_m_k": 1.2, "at_high_temperature_w_per_m_k": 1.4}, "thermodynamics": {"method": "Our harmonic sums over the same r²SCAN+rVV10 modes of our DFT code, at constant volume.", "known_error": "They weren't checked against measurements. They leave out anharmonicity, expansion, the glass transition and the configurational entropy.", "heat_capacity_j_per_g_k": {"100 K": 0.259, "150 K": 0.422, "200 K": 0.564, "250 K": 0.684, "300 K": 0.784, "400 K": 0.931, "500 K": 1.03, "600 K": 1.1}, "vibrational_entropy_at_300_k_j_per_k_and_mole_of_atoms": 13.5, "zero_point_energy_mev_per_atom": 102.0}, "vibrations": {"method": "Our sums over the same harmonic r²SCAN+rVV10 modes and Allen–Feldman diffusivities of our DFT code, with the cells pooled. A participation ratio is 1 where all atoms share a mode's energy equally.", "known_error": "They weren't checked against measurements. In four cells of various glasses, VASP's wavenumbers agreed within about 5 cm⁻¹ (root mean square). So small a cell describes the lowest band poorly, and overstates a localised mode's participation ratio.", "columns": ["per cent of the modes", "their mean diffusivity in mm²/s", "per cent of the conductivity at 300 K", "their mean participation ratio at Γ", "per cent of the infrared intensity at Γ, by the Born charges of every cell"], "by_wavenumber_per_cm": {"0 to 100": [4.4, 0.924, 13.8, 0.39, 0.3], "100 to 200": [11.5, 0.665, 25.2, 0.46, 1.2], "200 to 300": [12.8, 0.548, 21.4, 0.46, 2.6], "300 to 400": [12.5, 0.459, 15.8, 0.47, 4.9], "400 to 500": [10.3, 0.385, 9.5, 0.44, 7.6], "500 to 600": [8.9, 0.321, 5.7, 0.38, 7.9], "600 to 700": [8.7, 0.283, 4.0, 0.32, 9.9], "700 to 800": [8.0, 0.228, 2.4, 0.29, 11.0], "800 to 900": [5.4, 0.17, 0.9, 0.17, 10.4], "900 to 1000": [4.5, 0.118, 0.4, 0.12, 8.3], "1000 to 1100": [5.6, 0.156, 0.5, 0.12, 12.6], "1100 to 1200": [3.4, 0.176, 0.3, 0.08, 8.2], "1200 to 1300": [1.6, 0.124, 0.1, 0.06, 4.9], "1300 to 1400": [0.5, 0.05, 0.0, 0.05, 1.3], "1400 to 1500": [0.8, 0.112, 0.0, 0.03, 4.0], "1500 to 1600": [1.0, 0.086, 0.0, 0.03, 4.8], "1600 to 1700": [0.1, 0.08, 0.0, 0.02, 0.3]}}, "dielectric_response": {"method": "Perturbation theory in r²SCAN+rVV10 by our DFT code, on a shifted 2×2×2 mesh, with the ions' part from the harmonic modes at Γ. One soft mode can dominate that part in a cell, so these are medians over every cell.", "known_error": "These weren't themselves checked against measurements. In 356 oxide cells both constants were a median 2% above those of a method in VASP, whose static constant erred by about 25% against measured oxides. That one was 1.6 to 1.8 times too high for five of nine films with much La or Zr, and only 0.4 to 0.6 of the four highest measured constants, those of Nb₂O₅, SrTa₂O₆, LaLuO₃ and a bismuth borate.", "electronic_dielectric_constant": 2.45, "static_dielectric_constant": 5.66, "mean_born_charges_e": {"Al": 2.74, "B": 2.23, "O": -1.68, "Si": 3.15}}, "run_times": ["r²SCAN+rVV10 relaxation, perturbation theory with a field and Allen–Feldman sums in our DFT code, 6 runs (98 to 103 atoms): 286 to 480 s each on 16 vCPUs (AMD EPYC)."]}